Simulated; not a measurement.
{"formula": "Ca4GaBi", "space_group": "C2/c", "property": "band gap", "method": {"name": "HSE06, without phonons or spin–orbit coupling", "program": "dft", "known_error": "In our tests HSE06 closed several narrow gaps, of up to 0.3 eV, and an optical one of 0.75 eV. A zero can also be false where the real crystal has a lower symmetry."}, "caution": "The crystal's structure or ground state is in some doubt; see the notes after the results.", "structure": {"cell": {"a": 9.75, "b": 14.113, "c": 6.686, "beta": 120.11}, "sites": [["Ca", "8f", 0.117, 0.1728, 0.0881], ["Ca", "8f", 0.2103, 0.4373, 0.2915], ["Ga", "4e", 0, 0.0008, 0.25], ["Bi", "4e", 0, 0.6349, 0.25]], "relaxed_in": "r²SCAN", "starting_structure": "a calculated one from the Alexandria database"}, "values": {"band_gap_eV": 0.0}, "ground_state": {"method": "r²SCAN", "program": "dft", "energy_above_hull_meV_per_atom": 56, "band_gap_eV": 0.0, "band_gap_with_spin_orbit_eV": 0.0, "magnetic_order": "ferromagnetic", "kind_of_order_is_decided_in_this_method": false}, "notes_on_the_results": {"notes": ["Neither spin has a gap at the Fermi level in HSE06.", "The remaining notes are on the crystal's structure and ground state.", "The magnetic order is undecided, since a rougher run with opposed spins, which are slight within the atomic spheres, ended near or below parallel spins and wasn't followed up. DFT often gives a metal weak moments that the real one lacks, so this one's may not be real."]}, "run_times": {"this_property": ["HSE06 single point with band energies (12 atoms, 45 k-points, bands at 12 k-points, spin-polarised): 55 s on 32 vCPUs (AMD EPYC)."]}}